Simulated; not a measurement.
{"formula": "Na3Nd2TmTe6", "space_group": "C2/m", "property": "relaxed structure and formation energy", "method": {"name": "r²SCAN+rVV10", "program": "our DFT code"}, "notes": ["A learned potential took the relaxation's first steps, and DFT finished it. No distortion of lower symmetry was looked for, except any that an order of spins or orbitals brings, so the crystal may be unstable against one.", "The values with spin–orbit coupling rest on a further run, with no atom moved. All the others leave it out. In our tests on six compounds, our DFT code and VASP differed by 0.01 eV per atom on average in the coupling's effect on the formation energy.", "The hull is built from a list of measured and predicted phases of these elements, in the same method. Most of those were relaxed by a learned potential and then loosely by DFT, which in a few left the potential's cell as it was.", "A label such as Na1 counts that element's sites, in the structure's order.", "The formation energy is relative to bcc Na, double hcp Nd, hcp Tm (taken without spin, though weak 5d moments would lower that metal by about 25 meV per atom in r²SCAN with 4f frozen) and trigonal Te.", "Our list of phases has no other structure of this formula, so none was compared.", "Nd and Tm are calculated as trivalent, with their 4f electrons held in the core, so those moments and levels are left out. Their PAW files are pslibrary's, regenerated with an added f projector that was set by agreement with VASP.", "Holding 4f in the core leaves false steps in formation energy from one lanthanide to the next. The energy above the hull mostly cancels these steps. A frozen 4f shell overstates the lanthanides' contraction. In our r²SCAN tests against measured cells, insulators' volumes were typically 2% too large with Pr or Nd and 1 to 2% too small with Dy to Tm, against 0.5% too large with Y, La or Lu. Tm's empty 4f level may really lie below the conduction band, and narrow the gap.", "The gap in r²SCAN+rVV10 is typically 20 to 30% too narrow, by our tests.", "With spin–orbit coupling a gap in r²SCAN+rVV10 is usually too narrow, so it needn't be nearer the real one than the gap without.", "Its values with spin–orbit coupling are our DFT code's without it, plus the changes that VASP finds in r²SCAN, since our DFT code can't add it with our PAW files that hold 4f electrons in the core."], "values": {"formation_energy_eV_per_atom": -1.563, "energy_above_hull_meV_per_atom": 4, "band_gap_eV": 1.4, "gap_is_direct": false, "least_direct_gap_eV": 1.95, "density_g_per_cm3": 5.59, "volume_Å3_per_atom": 31.98, "magnetic_order_without_4f_moments": "none", "formation_energy_with_spin_orbit_eV_per_atom": -1.55, "band_gap_with_spin_orbit_eV": 1.11, "least_direct_gap_with_spin_orbit_eV": 1.85, "dimensions_of_bonding": 3, "is_polar": false, "nearest_neighbours_Å": {"Tm–Te": 3.06, "Nd–Te": 3.16, "Na–Te": 3.19}, "neighbours": {"Na1": "6 Te (4 at 3.19 and 2 at 3.29 Å) [NaTe₆ octahedron, angles 85 to 95°]", "Na2": "6 Te (2 at 3.19, 2 at 3.22 and 2 at 3.25 Å) [NaTe₆ octahedron, angles 85 to 94°]", "Nd": "6 Te (4 at 3.16 and 2 at 3.17 Å) [NdTe₆ octahedron]", "Tm": "6 Te at 3.06 Å [TmTe₆ octahedron]", "Te1": "1 Tm at 3.06 Å, 2 Nd at 3.16 Å and 3 Na (2 at 3.22 and 1 at 3.29 Å)", "Te2": "1 Tm at 3.06 Å, 2 Nd at 3.16 and 3.17 Å and 3 Na (2 at 3.19 and 1 at 3.25 Å)"}, "lowest_mixture_of_other_formulas": [{"formula": "NaNdTe2", "space_group": "R-3m", "share_of_atoms": 0.667, "formation_energy_eV_per_atom": -1.579, "structure_is_by_analogy": true}, {"formula": "NaTmTe2", "space_group": "R-3m", "share_of_atoms": 0.333, "formation_energy_eV_per_atom": -1.544, "structure_is_by_analogy": true}], "energy_above_that_mixture_meV_per_atom": 4}, "structure": {"cell": {"a": 7.723, "b": 13.376, "c": 7.865, "beta": 109.14}, "sites": [["Na", "2a", 0, 0, 0], ["Na", "4g", 0, 0.3299, 0], ["Nd", "4h", 0, 0.1661, 0.5], ["Tm", "2d", 0, 0.5, 0.5], ["Te", "4i", 0.2576, 0, 0.7395], ["Te", "8j", 0.2411, 0.3385, 0.7393]], "relaxed_in": "r²SCAN+rVV10", "before_relaxation": {"source": "a calculated one from the Alexandria database", "space_group": "C2/m", "cell": {"a": 7.787, "b": 13.492, "c": 8.002, "beta": 108.98}, "sites": [["Na", "2a", 0, 0, 0], ["Na", "4g", 0, 0.3304, 0], ["Nd", "4h", 0, 0.1662, 0.5], ["Tm", "2d", 0, 0.5, 0.5], ["Te", "4i", 0.256, 0, 0.7357], ["Te", "8j", 0.2401, 0.3384, 0.7358]]}}, "notes_on_the_results": {"notes": ["Through its 6 Te, each Na shares edges with 6 Na, 4 Nd and 2 Tm, and corners with 4 Nd and 2 Tm. Through its 6 Te, Nd shares edges with 6 Na, 3 Nd and 3 Tm, and corners with 6 Na. Through its 6 Te, Tm shares edges with 6 Na and 6 Nd, and corners with 6 Na.", "No moments survive from a start with parallel spins.", "The band gap is indirect, from Γ to the zone-boundary point k = (0, 1, 0). The least direct gap lies at the zone-boundary point k = (0.5, 0.5, −0.5). Here k is in the reciprocal axes of the conventional cell.", "In VASP's r²SCAN, the gap with spin–orbit coupling is 1.13 eV, against 1.43 eV without it. Its band edges weren't searched for again with spin–orbit coupling, so its gap with that may be too wide."], "on_the_method": {"known_error": "On compounds with a large volume per atom in our tests, it missed measured formation enthalpies by 0.06 eV per atom and volumes by 1.7% on average. Its competing phases and elements may have used any of our builds. Put on one zero, their energies agreed within 0.13 meV per atom in nine of ten, but about one magnetic run in fifty ended in another state."}}, "run_times": {"relaxation_and_ground_state": ["The learned potential PET-OMat, first guess at the structure, which DFT may not use (12 atoms): 9 s on 4 vCPUs (AMD EPYC).", "Our DFT code, r²SCAN+rVV10 single point (12 atoms, 3×3×3 k-mesh, spin-polarised): 34 s on 4 vCPUs (Intel Xeon).", "Our DFT code, r²SCAN+rVV10 single point (12 atoms, 96 k-points): 5 s on 16 vCPUs (AMD EPYC).", "Our DFT code, r²SCAN+rVV10 relaxation (12 atoms, 3×3×3 k-mesh, 5 steps): 9 s on 16 vCPUs (Intel Xeon).", "Our DFT code, r²SCAN+rVV10 single point with band energies, 2 runs (12 atoms, 3×3×3 k-mesh): 10 s (bands at 52 k-points) and 22 s (bands at 80 k-points) on 16 vCPUs (Intel Xeon).", "Our DFT code, r²SCAN+rVV10 single point with band energies (12 atoms, 3×3×3 k-mesh, bands at 15 k-points): 21 s on 4 vCPUs (Intel Xeon)."]}}